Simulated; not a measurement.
{"formula": "TlCr3O8", "space_group": "P-3", "property": "magnetic ground state among collinear orders", "method": {"name": "r²SCAN+U (U = 1 eV on Cr)", "program": "dft", "known_error": "On oxides and halides with a U in our tests, it told rightly whether a magnet has a net moment or is an antiferromagnet in 158 of 184, missed measured ordered moments by 0.3 μB on average, and gave an order to 10 of 11 that really have none. Its competing phases and elements may have used any of our builds. Put on one zero, their energies agreed within 0.13 meV per atom in nine of ten, but about one magnetic run in fifty ended in another state."}, "notes": ["The moments are spins alone, and a site's is that within a sphere whose radius is about 0.4 of its atom's shortest bond.", "A label such as Cr1 counts that element's sites, in the structure's order.", "The values with spin–orbit coupling rest on a further run, with no atom moved and the spins started along c. All the others leave it out.", "In our tests on oxides, the gap in r²SCAN with a U missed measured ones by 0.5 eV on average, and was about as often too wide as too narrow."], "caution": "Some of these results are doubtful; see the notes after them.", "structure": {"cell": {"a": 5.19, "c": 7.604}, "sites": [["Tl", "1a", 0, 0, 0], ["Cr", "1b", 0, 0, 0.5], ["Cr", "2d", "1/3", "2/3", 0.2801], ["O", "2d", "1/3", "2/3", 0.069], ["O", "6g", 0.0758, 0.3324, 0.3475]], "relaxed_in": "r²SCAN+U (U = 1 eV on Cr)", "starting_structure": "a calculated one from the Alexandria database"}, "values": {"magnetic_order": "ferromagnetic", "kind_of_order_is_decided_in_this_method": false, "net_moment_μB_per_formula_unit": 3.0, "magnetisation_T": 0.2, "site_moments_μB": {"Cr1": 2.32, "Cr2": 0.1}, "with_spin_orbit": {"sizes_of_spin_moments_μB": {"Cr": {"from": 0.1, "to": 2.32}}, "net_spin_moment_μB_per_formula_unit": 3.0}, "without_it_on_the_same_k_points": {"sizes_of_spin_moments_μB": {"Cr": {"from": 0.1, "to": 2.32}}, "net_spin_moment_μB_per_formula_unit": 3.0}, "list_of_orders": [{"order": "spins opposed in none of the Cr1–Cr1 pairs at 5.19 Å and all at 7.60 Å", "energy_meV_per_magnetic_atom": -0.1}, {"order": "parallel spins", "energy_meV_per_magnetic_atom": 0}, {"order": "spins opposed in 1/3 of the Cr1–Cr1 pairs at 5.19 Å and all at 7.60 Å", "energy_meV_per_magnetic_atom": 2.2}, {"order": "spins opposed in 2/3 of the Cr1–Cr1 pairs at 5.19 Å and none at 7.60 Å", "energy_meV_per_magnetic_atom": 4.6}]}, "ground_state": {"method": "r²SCAN+U", "program": "dft", "energy_above_hull_meV_per_atom": 7}, "notes_on_the_results": {"notes": ["By their coarse meshes of k-points, the list's energies can be several meV off.", "The crystal lies 7 meV per atom above another structure of this formula, one from the Materials Project in space group C2/m.", "The magnetic order is undecided, since the lowest states are too close to rank with confidence. One of them has opposed spins and no net moment, and the values are for another.", "No state is clearly lower than this one, of those found from six collinear starts. The list's distances and energies, per magnetic atom, are from rougher runs with fewer k-points, on the structure relaxed from parallel spins. With the full k-points, and relaxed only where that promised a gain, the best other state lies 0.1 meV per magnetic atom lower. That is so slight that parallel spins are shown by convention. In the rougher runs, an opposed order at +2.2 meV per magnetic atom has a gap in r²SCAN+U that is 0.08 eV wider than parallel spins'. The list leaves out further states, from +4.7 up. The atoms that count as magnetic here are 1/3 of the Cr."]}}